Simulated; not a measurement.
{"formula": "V3CrGa2N2", "space_group": "P3m1", "property": "Bader charges", "method": {"name": "r²SCAN, with Bader's analysis of the density", "program": "our DFT code", "known_error": "In our tests on over 100 crystals, our DFT code's and VASP's mean charges of an element differed by 0.01 e in the median, and by about 0.3 e at most, in perchlorates, where our DFT code's match a calculation with all the electrons."}, "notes": ["Sites are numbered by element in the order of the structure's list, and are given only where an element's atoms differ by 0.05 e or more.", "A Bader charge is not an oxidation state: in a salt it's usually smaller, and in an alloy it also counts how the atoms share the space.", "Our own script averages the atoms' charges, and gives any maximum of the density on a bond between two like atoms of a non-metal or metalloid to those atoms.", "Electrons between the atoms, as in an electride, count as an atom's unless the density has a maximum there.", "The remaining notes are on the crystal's structure and ground state.", "r²SCAN can give a metal moments that are too large, or that the real one lacks, and can choose the wrong order."], "caution": "The crystal's structure or ground state is in some doubt; see the notes after the results.", "structure": {"cell": {"a": 2.873, "c": 13.051}, "sites": [["V", "1a", 0, 0, 0], ["V", "1a", 0, 0, 0.3241], ["V", "1b", "1/3", "2/3", 0.4961], ["Cr", "1b", "1/3", "2/3", 0.8191], ["Ga", "1a", 0, 0, 0.6573], ["Ga", "1b", "1/3", "2/3", 0.162], ["N", "1c", "2/3", "1/3", 0.4093], ["N", "1c", "2/3", "1/3", 0.9058]], "relaxed_in": "r²SCAN", "starting_structure": "a calculated one from the Open Quantum Materials Database"}, "values": {"mean_charges_e": {"V": 1.17, "Cr": 1.07, "Ga": -0.62, "N": -1.67}, "charges_of_unlike_sites_e": {"Ga1": -0.58, "Ga2": -0.66, "N1": -1.72, "N2": -1.63}, "mean_basin_volumes_Å3": {"V": 9.8, "Cr": 9.9, "Ga": 17.3, "N": 9.7}}, "ground_state": {"method": "r²SCAN", "program": "our DFT code", "energy_above_hull_meV_per_atom": 47, "magnetic_order": "antiferromagnetic"}, "notes_on_the_results": {"notes": ["The remaining notes are on the crystal's structure and ground state.", "In its magnetic order, a distortion strains the crystal by up to 1.2% and shifts atoms by up to 0.07 Å, which is averaged out in the structure that is given."]}, "run_times": {"this_property": ["Our DFT code, r²SCAN single point with Bader charges (16 atoms, 480 k-points, spin-polarised): 1.7 min on 16 vCPUs (AMD EPYC)."]}}